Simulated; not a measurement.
{"formula": "Ca4Ru2O9", "space_group": "P2_1/c", "property": "relaxed structure and formation energy", "method": {"name": "r²SCAN", "program": "dft", "known_error": "On oxides and halides in our tests, it missed measured formation enthalpies by 0.07 eV per atom and volumes by 1% on average. Its competing phases and elements may have used any of our builds. Put on one zero, their energies agreed within 0.13 meV per atom in nine of ten, but about one magnetic run in fifty ended in another state."}, "notes": ["A learned potential took the relaxation's first steps, and DFT finished it. No distortion of lower symmetry was looked for, except any that an order of spins or orbitals brings, so the crystal may be unstable against one.", "The hull is built from a list of measured and predicted phases of these elements, in the same method. Most of those were relaxed by a learned potential and then loosely by DFT, which in a few left the potential's cell as it was.", "In our tests the cohesive energies of 22 transition metals missed by 0.4 eV per atom on average, and a compound carries its elements' errors in proportion.", "A label such as Ca1 counts that element's sites, in the structure's order.", "The formation energy is relative to fcc Ca, hcp Ru and O₂ molecules.", "Our list of phases has no other structure of this formula, so none was compared.", "The calculation leaves out spin–orbit coupling, which is strong on Ru, and can change or remove the moments, and with them the order and any gap.", "r²SCAN can choose the wrong magnetic order, or give one to a crystal that really has none."], "caution": "Some of these results are doubtful; see the notes after them.", "structure": {"cell": {"a": 13.525, "b": 5.683, "c": 9.541, "beta": 90.92}, "sites": [["Ca", "2a", 0, 0, 0], ["Ca", "2b", 0.5, 0, 0], ["Ca", "4e", 0.0799, 0.0596, 0.332], ["Ca", "4e", 0.2553, 0.5631, 0.512], ["Ca", "4e", 0.4085, 0.059, 0.6641], ["Ru", "4e", 0.1689, 0.5033, 0.1734], ["Ru", "4e", 0.3299, 0.0064, 0.3395], ["O", "4e", 0.0588, 0.1767, 0.6091], ["O", "4e", 0.0938, 0.717, 0.6499], ["O", "4e", 0.1291, 0.0395, 0.8594], ["O", "4e", 0.2151, 0.535, 0.9709], ["O", "4e", 0.2503, 0.2043, 0.2009], ["O", "4e", 0.2847, 0.7062, 0.2363], ["O", "4e", 0.3679, 0.2175, 0.9349], ["O", "4e", 0.4049, 0.6815, 0.966], ["O", "4e", 0.4403, 0.0367, 0.2191]], "relaxed_in": "r²SCAN", "before_relaxation": {"source": "a guess, made by putting other elements into another crystal's structure, and relaxing or resizing it with learned potentials", "space_group": "P2_1/c", "cell": {"a": 13.496, "b": 5.657, "c": 9.498, "beta": 90.9}, "sites": [["Ca", "2a", 0, 0, 0], ["Ca", "2b", 0.5, 0, 0], ["Ca", "4e", 0.0757, 0.0656, 0.3292], ["Ca", "4e", 0.2553, 0.5593, 0.512], ["Ca", "4e", 0.4109, 0.0572, 0.6655], ["Ru", "4e", 0.1725, 0.5029, 0.1701], ["Ru", "4e", 0.3251, 0.0039, 0.337], ["O", "4e", 0.0577, 0.1747, 0.6104], ["O", "4e", 0.0949, 0.7148, 0.6511], ["O", "4e", 0.1305, 0.0347, 0.8597], ["O", "4e", 0.2156, 0.5279, 0.9719], ["O", "4e", 0.2502, 0.2106, 0.2046], ["O", "4e", 0.2821, 0.7123, 0.2361], ["O", "4e", 0.366, 0.218, 0.9363], ["O", "4e", 0.4018, 0.6815, 0.9678], ["O", "4e", 0.4403, 0.037, 0.2205]]}}, "values": {"formation_energy_eV_per_atom": -2.36, "energy_above_hull_meV_per_atom": 0, "cohesive_energy_eV_per_atom": 5.46, "band_gap_eV": 1.29, "gap_is_direct": false, "least_direct_gap_eV": 1.31, "density_g_per_cm3": 4.59, "volume_Å3_per_atom": 12.22, "magnetic_order": "antiferromagnetic", "kind_of_order_is_decided_in_this_method": true, "net_moment_μB_per_formula_unit": 0.0, "dimensions_of_bonding": 3, "is_polar": false, "nearest_neighbours_Å": {"Ru–O": 1.88, "Ca–O": 2.23}, "neighbours": {"Ca1 and Ca2": "6 O at 2.23 to 2.26 Å [CaO₆ octahedron, angles 85 to 95°]", "Ca3 and Ca5": "8 O at 2.30 to 2.91 Å [more O from 3.22 Å]", "Ca4": "8 O at 2.30 to 2.79 Å [1 more O at 3.21 Å]", "Ru1 and Ru2": "6 O at 1.88 to 2.06 Å [RuO₆ octahedron, angles 86 to 94°]", "O1 and O7": "1 Ru at 1.88 to 1.90 Å and 4 Ca at 2.25 to 2.80 Å", "O2": "1 Ru at 1.90 Å and 4 Ca (2 at 2.26 to 2.35 and 2 at 2.68 to 2.71 Å)", "O3 and O9": "1 Ru at 1.88 to 1.91 Å and 3 Ca at 2.23 to 2.39 Å", "O4": "2 Ru at 2.03 and 2.05 Å (145° apart) and 2 Ca at 2.30 and 2.38 Å", "O5 and O6": "2 Ru at 2.03 to 2.06 Å (146 to 147° apart) and 3 Ca at 2.36 to 2.79 Å", "O8": "1 Ru at 1.89 Å and 4 Ca (3 at 2.24 to 2.53 and 1 at 2.91 Å)"}, "shortest_distances_of_other_pairs_Å": {"Ca–Ru": 3.14, "Ca–Ca": 3.17, "Ru–Ru": 3.89}, "lowest_mixture_of_other_formulas": [{"formula": "Ca2Ru2O7", "space_group": "Ima2", "share_of_atoms": 0.733, "formation_energy_eV_per_atom": -1.983, "structure_is_by_analogy": true}, {"formula": "CaO", "space_group": "Fm-3m", "share_of_atoms": 0.267, "formation_energy_eV_per_atom": -3.219, "structure_is_from": "the Materials Project"}], "energy_above_that_mixture_meV_per_atom": -47}, "notes_on_the_results": {"notes": ["Through their 6 O, Ca1 and Ca2 each share faces with 2 Ca, edges with 4 Ca, and corners with 2 Ca (Ca–O–Ca 107 to 111°) and 6 Ru. Through their 8 O, Ca3 and Ca5 each share faces with 1 Ca and 1 Ru, edges with 5 Ca and 3 Ru, and corners with 7 Ca and 1 Ru. Through its 8 O, Ca4 shares faces with 2 Ru, edges with 6 Ca and 2 Ru, and corners with 6 Ca and 2 Ru. Through its 6 O, each Ru shares faces with 2 Ca, edges with 4 Ca, and corners with 5 Ca and 3 Ru (Ru–O–Ru 145 to 147°).", "The relaxed crystal is itself among the listed phases, one built by analogy with a form of Sr₃CaRu₂O₉.", "The band gap is indirect, from the zone-boundary point k = (0, 0.5, 0.5) to Γ. The least direct gap lies at Γ. Here k is in the reciprocal axes of the conventional cell.", "Without a U, the gap in r²SCAN of a compound with moments on an open d shell can be several times too narrow."]}, "run_times": {"relaxation_and_ground_state": ["The learned potential PET-MAD, first guess at the structure, which DFT may not use (60 atoms): 18 s on 4 vCPUs (AMD EPYC).", "r²SCAN single point, 62 runs: from 16 s (60 atoms, 24 k-points, light settings) to 2.6 min (120 atoms, 30 k-points, spin-polarised) on 16 vCPUs (AMD EPYC), summing to 51 min.", "r²SCAN relaxation, 4 runs (spin-polarised): from 52 s (60 atoms, 16 k-points, 6 steps) to 82 s (60 atoms, 24 k-points, 7 steps) on 16 vCPUs (AMD EPYC), summing to 4.4 min.", "r²SCAN single point with band energies, 2 runs (60 atoms, 60 k-points, spin-polarised): 1.9 min (bands at 15 k-points) and 3.8 min (bands at 48 k-points) on 16 vCPUs (AMD EPYC).", "Together these used 16 vCPU-hours."]}}